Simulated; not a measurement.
{"formula": "C4H9N4Sb", "space_group": "P-1", "property": "band gap under pressure", "method": {"name": "r²SCAN+rVV10, from cells of slightly less and more volume with the shape and atoms relaxed, at 0 K", "program": "dft", "known_error": "In our tests of r²SCAN on nine mostly stiff crystals without moments, the gap's dE/d ln V was on average 1.0 eV from the measured one and its dE/dP 7 meV per GPa, though a soft crystal's error per GPa can be many times that."}, "notes": ["Its molecules, chains or layers are only weakly bound to one another, so the modulus, and any slope per GPa, is rough.", "The slopes leave out spin–orbit coupling, which can change them.", "The remaining notes are on the crystal's structure and ground state.", "r²SCAN makes azides too stable beside N₂. So an azide can seem stable though the real one would release energy by giving off N₂.", "In a crystal of molecules, the gap in r²SCAN+rVV10 was typically 35 to 45% narrower than by G₀W₀ in our tests."], "structure": {"cell": {"a": 6.589, "b": 6.842, "c": 8.566, "alpha": 98.18, "beta": 97.39, "gamma": 102.18}, "sites": [["Sb", "2i", 0.1426, 0.3401, 0.0063], ["C", "2i", 0.0663, 0.7777, 0.3929], ["C", "2i", 0.2201, 0.7164, 0.2865], ["C", "2i", 0.3461, 0.585, 0.3679], ["C", "2i", 0.3708, 0.9056, 0.2572], ["N", "2i", 0.0613, 0.8605, 0.8652], ["N", "2i", 0.1009, 0.5987, 0.1334], ["N", "2i", 0.2012, 0.7808, 0.8328], ["N", "2i", 0.3308, 0.6995, 0.8041], ["H", "2i", -0.0232, 0.875, 0.3378], ["H", "2i", 0.0437, 0.3569, 0.5877], ["H", "2i", 0.151, 0.8635, 0.5087], ["H", "2i", 0.2429, 0.4436, 0.3833], ["H", "2i", 0.284, 1.0041, 0.2015], ["H", "2i", 0.4268, 0.6651, 0.4863], ["H", "2i", 0.4655, 0.5475, 0.299], ["H", "2i", 0.4655, 0.9939, 0.3689], ["H", "2i", 0.4771, 0.8621, 0.1777]], "relaxed_in": "r²SCAN+rVV10", "starting_structure": "a measured one from the Crystallography Open Database"}, "values": {"gap_slope_with_pressure_meV_per_GPa": -186, "gap_slope_with_log_volume_eV": 1.8, "least_direct_gap_slope_with_log_volume_eV": 1.61, "hydrostatic_bulk_modulus_GPa": 9.7}, "ground_state": {"method": "r²SCAN+rVV10", "program": "dft", "energy_above_hull_meV_per_atom": 255, "band_gap_eV": 2.74, "band_gap_with_spin_orbit_eV": 2.71, "magnetic_order": "none"}, "notes_on_the_results": {"notes": ["With 2% less and more volume (steps of 0.02 in ln V), and the shape and atoms relaxed, the pressure changes by +0.21 and −0.18 GPa, which is a bulk modulus of 9.7 GPa. Each 1% of volume changes a by 0.68%, b by 0.04% and c by 0.29%, and the angles too.", "The r²SCAN+rVV10 gap changes by −38 meV when squeezed and by +34 meV when stretched, so dE/d ln V is 1.80 eV and dE/dP is −186.2 meV per GPa.", "The least direct gap changes by −34 meV when squeezed and by +31 meV when stretched, so its dE/d ln V is 1.61 eV and its dE/dP is −166.1 meV per GPa.", "The remaining notes are on the crystal's structure and ground state.", "Its volume ends 6% smaller than in the measured structure from which it began. The calculation leaves out thermal and zero-point expansion."]}, "run_times": {"this_property": ["r²SCAN+rVV10 relaxation in a fixed cell, 11 runs (36 atoms, 120 k-points): from 27 s (1 step) to 1.7 min (10 steps) on 16 vCPUs (Intel Xeon), summing to 11 min.", "r²SCAN+rVV10 single point with band energies, 3 runs (36 atoms, 30 k-points, bands at 39 k-points): 8 to 11 s each on 16 vCPUs (Intel Xeon), summing to 28 s.", "Together these used 3.0 vCPU-hours."]}}